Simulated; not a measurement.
{"formula": "SrMgSi", "space_group": "Pnma", "property": "point defect", "of": {"defect": "Mg on Sr's site"}, "method": {"name": "DD-RSH-CAM supercell at one k-point, with the atoms held where r²SCAN left them after a search in PBEsol, and corrected for its size", "program": "VASP 6.6.1, with our DFT code for the band gap and the permittivities, and pydefect 0.10.1 for the correction"}, "notes": ["Charges from +2 to −2 were calculated, in a supercell of 48 atoms whose images lie 11.5 Å apart. There, at one mean-value k-point, away from Γ, VASP relaxed 15 defect structures with PBEsol, and then, with r²SCAN, the best at each charge that the defect held. A relaxation stops, often at its first step in the second functional, once it is predicted to gain under 4 meV more in the first or 8 meV in the second, and that gain is counted. One that runs out of steps may have up to 50 meV left. The size correction (after Kumagai and Oba) uses a static permittivity of 24 to 30 by axis, from our DFT code's perturbation theory with r²SCAN. That functional gives this crystal a direct gap of only 0.27 eV, so the permittivity is a rough one, from a coarse k-mesh that avoids the points of high symmetry.", "An electron that might trap itself beside it wasn't sought. Only the nearest neighbours are listed, so longer bonds may be left out.", "The remaining notes are on the crystal's structure and ground state.", "A real form can lie above another if it is made at high pressure or temperature. DFT can also misrank two forms, as r²SCAN puts rutile above anatase, and hcp Co above bcc."], "caution": "Some of these results are doubtful; see the notes after them.", "structure": {"cell": {"a": 7.82, "b": 4.597, "c": 8.476}, "sites": [["Sr", "4c", 0.0139, 0.25, 0.1843], ["Mg", "4c", 0.1427, 0.25, 0.5646], ["Si", "4c", 0.2824, 0.25, 0.8923]], "relaxed_in": "r²SCAN", "starting_structure": "a calculated one from the Materials Project"}, "values": {"host_band_gap_eV": 0.27, "stable_charges": [0], "transition_levels": []}, "ground_state": {"method": "r²SCAN", "program": "our DFT code", "energy_above_hull_meV_per_atom": 12, "magnetic_order": "none"}, "notes_on_the_results": {"notes": ["Those differ slightly, which adds to the error of any difference between the runs, and can by itself fail a check.", "VASP then ran DD-RSH-CAM on one of the defect's structures and on the perfect cell, with the atoms held. Those are the states that were stable in r²SCAN or might become so, and the hybrid hasn't tested any other charge. The valence-band top is the perfect cell's highest level, moved by r²SCAN's step from its k-point to the true top, and the gap of 0.3 eV is DD-RSH-CAM's by our DFT code. DD-RSH-CAM's share of exact exchange falls from 100% at short range to 6% at long range, which is the inverse of the crystal's electronic permittivity, and is half way between at 0.4 Å.", "The defect is neutral at every Fermi level, with no level found in the gap. No positive state was found to be stable in the gap. No negative state was found to be stable in the gap.", "Counting from the valence-band top, the study from r²SCAN's energies, in HSE06's gap of 0.4 eV, has no level in the gap.", "At a charge of 0, it has 5 Si at 2.89 to 3.45 Å, 6 Mg at 3.33 to 3.63 Å and 2 Sr at 3.75 Å, where Sr had 5 Si at 3.25 to 3.33 Å, 6 Mg at 3.36 to 3.68 Å and 2 Sr at 3.88 Å, and lies 0.3 Å off the site.", "The remaining notes are on the crystal's structure and ground state.", "The crystal lies 12 meV per atom above another structure of this formula, one built by analogy with a form of BaMgSi, in space group P4/nmm.", "In r²SCAN, a gap as narrow as this crystal's is often half the real one, or less."], "on_the_method": {"known_error": "This sort of defect wasn't checked systematically, but donors' levels deeper than 0.1 eV were 0.4 eV from measured ones on average, and anion vacancies' 0.2 eV."}}, "run_times": {"this_property": ["Our DFT code, r²SCAN DFPT permittivity and Born charges with their ground state (12 atoms, 128 k-points, 686-point k-mesh for the density and further k-points of its own for the field's response): 77 s on 16 vCPUs (AMD EPYC).", "Our DFT code, RPA@r²SCAN dielectric matrix at one q-point with its ground state (12 atoms, 2 k-points, 1,271 empty bands, 150 eV screening cutoff): 40 s on 16 vCPUs (Intel Xeon).", "Our DFT code, DD-RSH-CAM single point (12 atoms, 54 k-points): 85 s on 16 vCPUs (Intel Xeon).", "Our DFT code, DD-RSH-CAM's screened stand-in single point with band energies, 3 runs (12 atoms, 54 k-points): from 1.9 min (bands at 4 k-points) to 3.7 min (bands at 8 k-points) on 16 vCPUs (Intel Xeon), summing to 8.1 min.", "Our DFT code, r²SCAN single point (12 atoms, 45 k-points): 5 s on 4 vCPUs (AMD EPYC).", "Our DFT code, HSE06 single point with band energies, 2 runs (12 atoms, 54 k-points, bands at 4 k-points): 80 to 91 s each on 16 vCPUs (Intel Xeon).", "Our DFT code, r²SCAN single point with band energies (12 atoms, 72 k-points, bands at 4 k-points): 7 s on 4 vCPUs (AMD EPYC).", "Our DFT code, r²SCAN DFPT permittivity and Born charges with their ground state (12 atoms, 45 k-points): 98 s on 16 vCPUs (Intel Xeon).", "Our DFT code, r²SCAN DFPT Γ-point phonons with their ground state (12 atoms, 45 k-points): 7.0 min on 16 vCPUs (Intel Xeon).", "pydefect, finite-size charge corrections, 12 runs: 2 to 5 s each on 4 vCPUs, summing to 33 s.", "Its runs, timed or not, include those on the perfect crystal, and the semilocal search for the defect's structures."]}}